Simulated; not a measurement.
{"series": "A film of a wurtzite-type crystal (0001), 8 cation planes thick, at the polar bulk's lattice, between Pd(111) electrodes", "what_changes": "the film", "about": "These values are gathered from the members' own records, and the series may have further members that aren't given here. A pair of members is compared in the methods that have both. The methods disagree on it if two put it in opposite orders, each by more than any stated margin, and it's otherwise too close to tell if one is within that margin. Signs are counted likewise. A percentage is null where the mean size is within the margin. Agreement between methods doesn't show that they're right.", "quantities": [{"quantity": "the electron barrier with the polarisation pointing away from the electrode, where HSE06 was also run in the whole stack, in eV", "methods_and_checks": ["Each is a shorted, periodic stack at 0 K, relaxed in r²SCAN+rVV10 in VASP from one domain, with interfaces that the learned potential PET-MAD proposed. The other methods are single points on that structure. The electrodes are strained onto the film, by amounts and in cells that can differ between members. An alloy is one ordered arrangement. A stack with an electrode of pure Fe, Co or Ni has collinear spin, and any other has no spin, even if it's magnetic. A barrier is the distance from the Fermi level to the film's band edge, extrapolated to its outermost cations along the straight line of the electrostatic potential at its middle's atoms, whose slope is the field. In a polar (001) fluorite that line is fitted with a tail from each face, which falls to 31% a plane, so its field is the one that the middle would have without the faces' distortions. The values with HSE06's edges are r²SCAN+rVV10's, moved by HSE06's shift of the edge in the film's bulk, so for one bulk their changes are r²SCAN+rVV10's own. These ideal interfaces miss our marks against measured ones, which are rough, oxidised and full of defects. Our 52 barriers with HSE06's edges are a mean of 0.6 eV (28%) off, counting three that we couldn't calculate as wholly wrong, and their changes between electrodes 0.47 eV (94%), with 71% of signs right. In GaN the Fermi level always came out too near the valence band, by up to 1.2 eV. In our own tests, HSE06 in the whole stack differed from its edges alone by a mean of 0.15 eV, and by up to 0.7 (25%). An electrode twice as thick moved two stacks' barriers by up to 0.07 eV (3%), and Quantum ESPRESSO matched VASP's PBEsol barriers to a mean of 0.01 eV (under 1%). Faces of nearly the same energy can have very different barriers, and the search can miss a lower one. Between HfO₂, Hf₀.₅Zr₀.₅O₂ and ZrO₂ on one electrode, beyond the usual shift between those films, 30% of the barriers differed by over 0.25 eV (14% of their mean), and the worst by 2.5 eV, which can reverse the change on switching. So such a difference may come from the face that was found, and not from the film or electrode."], "members": [{"member": "AlN", "note": "Its cell has 25 Å², with an electrode strained by up to 3%.", "HSE06's edges on r²SCAN+rVV10's line-up": 3.7, "HSE06 in the whole stack": 3.94}, {"member": "Al₀.₆₇Sc₀.₃₃N", "note": "Its cell has 28 Å², with an electrode strained by up to 3%.", "HSE06's edges on r²SCAN+rVV10's line-up": 2.37, "HSE06 in the whole stack": 2.56}, {"member": "GaN", "note": "Its cell has 26 Å², with an electrode strained by up to 0%.", "HSE06's edges on r²SCAN+rVV10's line-up": 1.89, "HSE06 in the whole stack": 2.08}, {"member": "ZnO", "note": "Its cell has 27 Å², with an electrode strained by up to 1%. It has doubts on spin and carriers that may spill into the film in r²SCAN+rVV10.", "HSE06's edges on r²SCAN+rVV10's line-up": 0.6, "HSE06 in the whole stack": 0.75}], "agreement": {"margin": 0.05, "HSE06 in the whole stack against HSE06's edges on r²SCAN+rVV10's line-up": {"on_each_member's_sign": {"agree": 4, "disagree": 0}, "on_each_pair's_order": {"agree": 6, "disagree": 0}, "mean_difference": 0.192, "mean_absolute_difference_as_percent_of_the_mean_size": 9.0, "mean_absolute_difference_in_changes_between_members_as_percent_of_their_mean_size": 2.8}}}, {"quantity": "the electron barrier with the polarisation pointing towards the electrode, where HSE06 was also run in the whole stack, in eV", "methods_and_checks": ["Each is a shorted, periodic stack at 0 K, relaxed in r²SCAN+rVV10 in VASP from one domain, with interfaces that the learned potential PET-MAD proposed. The other methods are single points on that structure. The electrodes are strained onto the film, by amounts and in cells that can differ between members. An alloy is one ordered arrangement. A stack with an electrode of pure Fe, Co or Ni has collinear spin, and any other has no spin, even if it's magnetic. A barrier is the distance from the Fermi level to the film's band edge, extrapolated to its outermost cations along the straight line of the electrostatic potential at its middle's atoms, whose slope is the field. In a polar (001) fluorite that line is fitted with a tail from each face, which falls to 31% a plane, so its field is the one that the middle would have without the faces' distortions. The values with HSE06's edges are r²SCAN+rVV10's, moved by HSE06's shift of the edge in the film's bulk, so for one bulk their changes are r²SCAN+rVV10's own. These ideal interfaces miss our marks against measured ones, which are rough, oxidised and full of defects. Our 52 barriers with HSE06's edges are a mean of 0.6 eV (28%) off, counting three that we couldn't calculate as wholly wrong, and their changes between electrodes 0.47 eV (94%), with 71% of signs right. In GaN the Fermi level always came out too near the valence band, by up to 1.2 eV. In our own tests, HSE06 in the whole stack differed from its edges alone by a mean of 0.15 eV, and by up to 0.7 (25%). An electrode twice as thick moved two stacks' barriers by up to 0.07 eV (3%), and Quantum ESPRESSO matched VASP's PBEsol barriers to a mean of 0.01 eV (under 1%). Faces of nearly the same energy can have very different barriers, and the search can miss a lower one. Between HfO₂, Hf₀.₅Zr₀.₅O₂ and ZrO₂ on one electrode, beyond the usual shift between those films, 30% of the barriers differed by over 0.25 eV (14% of their mean), and the worst by 2.5 eV, which can reverse the change on switching. So such a difference may come from the face that was found, and not from the film or electrode."], "members": [{"member": "AlN", "note": "Its cell has 25 Å², with an electrode strained by up to 3%.", "HSE06's edges on r²SCAN+rVV10's line-up": 3.33, "HSE06 in the whole stack": 3.5}, {"member": "Al₀.₆₇Sc₀.₃₃N", "note": "Its cell has 28 Å², with an electrode strained by up to 3%.", "HSE06's edges on r²SCAN+rVV10's line-up": 2.1, "HSE06 in the whole stack": 2.27}, {"member": "GaN", "note": "Its cell has 26 Å², with an electrode strained by up to 0%.", "HSE06's edges on r²SCAN+rVV10's line-up": 1.67, "HSE06 in the whole stack": 1.86}, {"member": "ZnO", "note": "Its cell has 27 Å², with an electrode strained by up to 1%. It has doubts on spin and carriers that may spill into the film in r²SCAN+rVV10.", "HSE06's edges on r²SCAN+rVV10's line-up": 0.72, "HSE06 in the whole stack": 0.99}], "agreement": {"margin": 0.05, "HSE06 in the whole stack against HSE06's edges on r²SCAN+rVV10's line-up": {"on_each_member's_sign": {"agree": 4, "disagree": 0}, "on_each_pair's_order": {"agree": 6, "disagree": 0}, "mean_difference": 0.2, "mean_absolute_difference_as_percent_of_the_mean_size": 10.2, "mean_absolute_difference_in_changes_between_members_as_percent_of_their_mean_size": 3.9}}}, {"quantity": "the electron barrier at the top electrode, with the polarisation pointing towards it, with HSE06's band edges, in eV", "methods_and_checks": ["Each is a shorted, periodic stack at 0 K, relaxed in r²SCAN+rVV10 in VASP from one domain, with interfaces that the learned potential PET-MAD proposed. The other methods are single points on that structure. The electrodes are strained onto the film, by amounts and in cells that can differ between members. An alloy is one ordered arrangement. A stack with an electrode of pure Fe, Co or Ni has collinear spin, and any other has no spin, even if it's magnetic. A barrier is the distance from the Fermi level to the film's band edge, extrapolated to its outermost cations along the straight line of the electrostatic potential at its middle's atoms, whose slope is the field. In a polar (001) fluorite that line is fitted with a tail from each face, which falls to 31% a plane, so its field is the one that the middle would have without the faces' distortions. The values with HSE06's edges are r²SCAN+rVV10's, moved by HSE06's shift of the edge in the film's bulk, so for one bulk their changes are r²SCAN+rVV10's own. These ideal interfaces miss our marks against measured ones, which are rough, oxidised and full of defects. Our 52 barriers with HSE06's edges are a mean of 0.6 eV (28%) off, counting three that we couldn't calculate as wholly wrong, and their changes between electrodes 0.47 eV (94%), with 71% of signs right. In GaN the Fermi level always came out too near the valence band, by up to 1.2 eV. In our own tests, HSE06 in the whole stack differed from its edges alone by a mean of 0.15 eV, and by up to 0.7 (25%). An electrode twice as thick moved two stacks' barriers by up to 0.07 eV (3%), and Quantum ESPRESSO matched VASP's PBEsol barriers to a mean of 0.01 eV (under 1%). Faces of nearly the same energy can have very different barriers, and the search can miss a lower one. Between HfO₂, Hf₀.₅Zr₀.₅O₂ and ZrO₂ on one electrode, beyond the usual shift between those films, 30% of the barriers differed by over 0.25 eV (14% of their mean), and the worst by 2.5 eV, which can reverse the change on switching. So such a difference may come from the face that was found, and not from the film or electrode."], "members": [{"member": "AlN", "note": "Its cell has 25 Å², with an electrode strained by up to 3%.", "HSE06's edges on r²SCAN+rVV10's line-up": 3.33}, {"member": "Al₀.₆₇Sc₀.₃₃N", "note": "Its cell has 28 Å², with an electrode strained by up to 3%.", "HSE06's edges on r²SCAN+rVV10's line-up": 2.1}, {"member": "GaN", "note": "Its cell has 26 Å², with an electrode strained by up to 0%.", "HSE06's edges on r²SCAN+rVV10's line-up": 1.67}, {"member": "Ga₀.₆₇Sc₀.₃₃N", "note": "Its cell has 28 Å², with an electrode strained by up to 4%.", "HSE06's edges on r²SCAN+rVV10's line-up": 2.44}, {"member": "ZnO", "note": "Its cell has 27 Å², with an electrode strained by up to 1%. It has doubts on spin and carriers that may spill into the film in r²SCAN+rVV10.", "HSE06's edges on r²SCAN+rVV10's line-up": 0.72}, {"member": "Zn₀.₆₇Mg₀.₃₃O", "note": "Its cell has 27 Å², with an electrode strained by up to 2%. It has doubts on spin.", "HSE06's edges on r²SCAN+rVV10's line-up": 1.24}]}, {"quantity": "the electron barrier at the top electrode, with the polarisation pointing towards it, in eV", "methods_and_checks": ["Each is a shorted, periodic stack at 0 K, relaxed in r²SCAN+rVV10 in VASP from one domain, with interfaces that the learned potential PET-MAD proposed. The other methods are single points on that structure. The electrodes are strained onto the film, by amounts and in cells that can differ between members. An alloy is one ordered arrangement. A stack with an electrode of pure Fe, Co or Ni has collinear spin, and any other has no spin, even if it's magnetic. A barrier is the distance from the Fermi level to the film's band edge, extrapolated to its outermost cations along the straight line of the electrostatic potential at its middle's atoms, whose slope is the field. In a polar (001) fluorite that line is fitted with a tail from each face, which falls to 31% a plane, so its field is the one that the middle would have without the faces' distortions. These ideal interfaces miss our marks against measured ones, which are rough, oxidised and full of defects. Our 52 barriers with HSE06's edges are a mean of 0.6 eV (28%) off, counting three that we couldn't calculate as wholly wrong, and their changes between electrodes 0.47 eV (94%), with 71% of signs right. In GaN the Fermi level always came out too near the valence band, by up to 1.2 eV. In our own tests, HSE06 in the whole stack differed from its edges alone by a mean of 0.15 eV, and by up to 0.7 (25%). An electrode twice as thick moved two stacks' barriers by up to 0.07 eV (3%), and Quantum ESPRESSO matched VASP's PBEsol barriers to a mean of 0.01 eV (under 1%). Faces of nearly the same energy can have very different barriers, and the search can miss a lower one. Between HfO₂, Hf₀.₅Zr₀.₅O₂ and ZrO₂ on one electrode, beyond the usual shift between those films, 30% of the barriers differed by over 0.25 eV (14% of their mean), and the worst by 2.5 eV, which can reverse the change on switching. So such a difference may come from the face that was found, and not from the film or electrode."], "members": [{"member": "AlN", "note": "Its cell has 25 Å², with an electrode strained by up to 3%.", "r²SCAN+rVV10": 3.23, "PBEsol": 2.73, "LDA": 2.83, "RPBE": 2.8, "TASK": 4.1}, {"member": "Al₀.₆₇Sc₀.₃₃N", "note": "Its cell has 28 Å², with an electrode strained by up to 3%.", "r²SCAN+rVV10": 1.76, "PBEsol": 1.47, "LDA": 1.43, "RPBE": 1.56, "TASK": 2.22}, {"member": "GaN", "note": "Its cell has 26 Å², with an electrode strained by up to 0%.", "r²SCAN+rVV10": 1.3, "PBEsol": 1.03, "LDA": 1.09, "RPBE": 1.09}, {"member": "Ga₀.₆₇Sc₀.₃₃N", "note": "Its cell has 28 Å², with an electrode strained by up to 4%.", "r²SCAN+rVV10": 2.11, "PBEsol": 1.82, "LDA": 1.86, "RPBE": 1.91}, {"member": "ZnO", "note": "Its cell has 27 Å², with an electrode strained by up to 1%. It has doubts on spin and carriers that may spill into the film in r²SCAN+rVV10.", "r²SCAN+rVV10": 0.27, "PBEsol": -0.01, "LDA": 0.02, "RPBE": 0.13}, {"member": "Zn₀.₆₇Mg₀.₃₃O", "note": "Its cell has 27 Å², with an electrode strained by up to 2%. It has doubts on spin.", "r²SCAN+rVV10": 0.85, "PBEsol": 0.54, "LDA": 0.56, "RPBE": 0.69}], "agreement": {"margin": 0.05, "all methods": {"on_each_member's_sign": {"agree": 5, "disagree": 0, "too_close_to_tell": 1}, "on_each_pair's_order": {"agree": 15, "disagree": 0}}, "PBEsol against r²SCAN+rVV10": {"on_each_member's_sign": {"agree": 5, "disagree": 0, "too_close_to_tell": 1}, "on_each_pair's_order": {"agree": 15, "disagree": 0}, "mean_difference": -0.323, "mean_absolute_difference_as_percent_of_the_mean_size": 20.4, "mean_absolute_difference_in_changes_between_members_as_percent_of_their_mean_size": 6.5}, "LDA against r²SCAN+rVV10": {"on_each_member's_sign": {"agree": 5, "disagree": 0, "too_close_to_tell": 1}, "on_each_pair's_order": {"agree": 15, "disagree": 0}, "mean_difference": -0.288, "mean_absolute_difference_as_percent_of_the_mean_size": 18.2, "mean_absolute_difference_in_changes_between_members_as_percent_of_their_mean_size": 6.5}, "RPBE against r²SCAN+rVV10": {"on_each_member's_sign": {"agree": 6, "disagree": 0}, "on_each_pair's_order": {"agree": 15, "disagree": 0}, "mean_difference": -0.223, "mean_absolute_difference_as_percent_of_the_mean_size": 14.1, "mean_absolute_difference_in_changes_between_members_as_percent_of_their_mean_size": 8.4}, "TASK against r²SCAN+rVV10": {"on_each_member's_sign": {"agree": 2, "disagree": 0}, "on_each_pair's_order": {"agree": 1, "disagree": 0}, "mean_difference": 0.665, "mean_absolute_difference_as_percent_of_the_mean_size": 26.7, "mean_absolute_difference_in_changes_between_members_as_percent_of_their_mean_size": 27.9}}}, {"quantity": "the electron barrier at the top electrode, with the polarisation pointing away from it, with HSE06's band edges, in eV", "methods_and_checks": ["Each is a shorted, periodic stack at 0 K, relaxed in r²SCAN+rVV10 in VASP from one domain, with interfaces that the learned potential PET-MAD proposed. The other methods are single points on that structure. The electrodes are strained onto the film, by amounts and in cells that can differ between members. An alloy is one ordered arrangement. A stack with an electrode of pure Fe, Co or Ni has collinear spin, and any other has no spin, even if it's magnetic. A barrier is the distance from the Fermi level to the film's band edge, extrapolated to its outermost cations along the straight line of the electrostatic potential at its middle's atoms, whose slope is the field. In a polar (001) fluorite that line is fitted with a tail from each face, which falls to 31% a plane, so its field is the one that the middle would have without the faces' distortions. The values with HSE06's edges are r²SCAN+rVV10's, moved by HSE06's shift of the edge in the film's bulk, so for one bulk their changes are r²SCAN+rVV10's own. These ideal interfaces miss our marks against measured ones, which are rough, oxidised and full of defects. Our 52 barriers with HSE06's edges are a mean of 0.6 eV (28%) off, counting three that we couldn't calculate as wholly wrong, and their changes between electrodes 0.47 eV (94%), with 71% of signs right. In GaN the Fermi level always came out too near the valence band, by up to 1.2 eV. In our own tests, HSE06 in the whole stack differed from its edges alone by a mean of 0.15 eV, and by up to 0.7 (25%). An electrode twice as thick moved two stacks' barriers by up to 0.07 eV (3%), and Quantum ESPRESSO matched VASP's PBEsol barriers to a mean of 0.01 eV (under 1%). Faces of nearly the same energy can have very different barriers, and the search can miss a lower one. Between HfO₂, Hf₀.₅Zr₀.₅O₂ and ZrO₂ on one electrode, beyond the usual shift between those films, 30% of the barriers differed by over 0.25 eV (14% of their mean), and the worst by 2.5 eV, which can reverse the change on switching. So such a difference may come from the face that was found, and not from the film or electrode."], "members": [{"member": "AlN", "note": "Its cell has 25 Å², with an electrode strained by up to 3%.", "HSE06's edges on r²SCAN+rVV10's line-up": 3.7}, {"member": "Al₀.₆₇Sc₀.₃₃N", "note": "Its cell has 28 Å², with an electrode strained by up to 3%.", "HSE06's edges on r²SCAN+rVV10's line-up": 2.37}, {"member": "GaN", "note": "Its cell has 26 Å², with an electrode strained by up to 0%.", "HSE06's edges on r²SCAN+rVV10's line-up": 1.89}, {"member": "Ga₀.₆₇Sc₀.₃₃N", "note": "Its cell has 28 Å², with an electrode strained by up to 4%.", "HSE06's edges on r²SCAN+rVV10's line-up": 2.59}, {"member": "ZnO", "note": "Its cell has 27 Å², with an electrode strained by up to 1%. It has doubts on spin and carriers that may spill into the film in r²SCAN+rVV10.", "HSE06's edges on r²SCAN+rVV10's line-up": 0.6}, {"member": "Zn₀.₆₇Mg₀.₃₃O", "note": "Its cell has 27 Å², with an electrode strained by up to 2%. It has doubts on spin.", "HSE06's edges on r²SCAN+rVV10's line-up": 1.08}]}, {"quantity": "the electron barrier at the top electrode, with the polarisation pointing away from it, in eV", "methods_and_checks": ["Each is a shorted, periodic stack at 0 K, relaxed in r²SCAN+rVV10 in VASP from one domain, with interfaces that the learned potential PET-MAD proposed. The other methods are single points on that structure. The electrodes are strained onto the film, by amounts and in cells that can differ between members. An alloy is one ordered arrangement. A stack with an electrode of pure Fe, Co or Ni has collinear spin, and any other has no spin, even if it's magnetic. A barrier is the distance from the Fermi level to the film's band edge, extrapolated to its outermost cations along the straight line of the electrostatic potential at its middle's atoms, whose slope is the field. In a polar (001) fluorite that line is fitted with a tail from each face, which falls to 31% a plane, so its field is the one that the middle would have without the faces' distortions. These ideal interfaces miss our marks against measured ones, which are rough, oxidised and full of defects. Our 52 barriers with HSE06's edges are a mean of 0.6 eV (28%) off, counting three that we couldn't calculate as wholly wrong, and their changes between electrodes 0.47 eV (94%), with 71% of signs right. In GaN the Fermi level always came out too near the valence band, by up to 1.2 eV. In our own tests, HSE06 in the whole stack differed from its edges alone by a mean of 0.15 eV, and by up to 0.7 (25%). An electrode twice as thick moved two stacks' barriers by up to 0.07 eV (3%), and Quantum ESPRESSO matched VASP's PBEsol barriers to a mean of 0.01 eV (under 1%). Faces of nearly the same energy can have very different barriers, and the search can miss a lower one. Between HfO₂, Hf₀.₅Zr₀.₅O₂ and ZrO₂ on one electrode, beyond the usual shift between those films, 30% of the barriers differed by over 0.25 eV (14% of their mean), and the worst by 2.5 eV, which can reverse the change on switching. So such a difference may come from the face that was found, and not from the film or electrode."], "members": [{"member": "AlN", "note": "Its cell has 25 Å², with an electrode strained by up to 3%.", "r²SCAN+rVV10": 3.61, "PBEsol": 3.09, "LDA": 3.21, "RPBE": 3.16, "TASK": 4.53}, {"member": "Al₀.₆₇Sc₀.₃₃N", "note": "Its cell has 28 Å², with an electrode strained by up to 3%.", "r²SCAN+rVV10": 2.03, "PBEsol": 1.71, "LDA": 1.68, "RPBE": 1.81, "TASK": 2.54}, {"member": "GaN", "note": "Its cell has 26 Å², with an electrode strained by up to 0%.", "r²SCAN+rVV10": 1.52, "PBEsol": 1.25, "LDA": 1.31, "RPBE": 1.31}, {"member": "Ga₀.₆₇Sc₀.₃₃N", "note": "Its cell has 28 Å², with an electrode strained by up to 4%.", "r²SCAN+rVV10": 2.26, "PBEsol": 1.96, "LDA": 2.02, "RPBE": 2.06}, {"member": "ZnO", "note": "Its cell has 27 Å², with an electrode strained by up to 1%. It has doubts on spin and carriers that may spill into the film in r²SCAN+rVV10.", "r²SCAN+rVV10": 0.15, "PBEsol": -0.16, "LDA": -0.14, "RPBE": 0.0}, {"member": "Zn₀.₆₇Mg₀.₃₃O", "note": "Its cell has 27 Å², with an electrode strained by up to 2%. It has doubts on spin.", "r²SCAN+rVV10": 0.69, "PBEsol": 0.34, "LDA": 0.36, "RPBE": 0.51}], "agreement": {"margin": 0.05, "all methods": {"on_each_member's_sign": {"agree": 5, "disagree": 1}, "on_each_pair's_order": {"agree": 15, "disagree": 0}}, "PBEsol against r²SCAN+rVV10": {"on_each_member's_sign": {"agree": 5, "disagree": 1}, "on_each_pair's_order": {"agree": 15, "disagree": 0}, "mean_difference": -0.345, "mean_absolute_difference_as_percent_of_the_mean_size": 20.2, "mean_absolute_difference_in_changes_between_members_as_percent_of_their_mean_size": 6.3}, "LDA against r²SCAN+rVV10": {"on_each_member's_sign": {"agree": 5, "disagree": 1}, "on_each_pair's_order": {"agree": 15, "disagree": 0}, "mean_difference": -0.303, "mean_absolute_difference_as_percent_of_the_mean_size": 17.7, "mean_absolute_difference_in_changes_between_members_as_percent_of_their_mean_size": 5.9}, "RPBE against r²SCAN+rVV10": {"on_each_member's_sign": {"agree": 5, "disagree": 0, "too_close_to_tell": 1}, "on_each_pair's_order": {"agree": 15, "disagree": 0}, "mean_difference": -0.235, "mean_absolute_difference_as_percent_of_the_mean_size": 13.7, "mean_absolute_difference_in_changes_between_members_as_percent_of_their_mean_size": 7.2}, "TASK against r²SCAN+rVV10": {"on_each_member's_sign": {"agree": 2, "disagree": 0}, "on_each_pair's_order": {"agree": 1, "disagree": 0}, "mean_difference": 0.715, "mean_absolute_difference_as_percent_of_the_mean_size": 25.4, "mean_absolute_difference_in_changes_between_members_as_percent_of_their_mean_size": 25.9}}}, {"quantity": "the upward polarisation in the film's middle, as a share of the bulk's at the same strain, after relaxing from the upward state", "methods_and_checks": ["Each is a shorted, periodic stack at 0 K, relaxed in r²SCAN+rVV10 in VASP from one domain, with interfaces that the learned potential PET-MAD proposed. The other methods are single points on that structure. The electrodes are strained onto the film, by amounts and in cells that can differ between members. An alloy is one ordered arrangement. A stack with an electrode of pure Fe, Co or Ni has collinear spin, and any other has no spin, even if it's magnetic. The barriers' changes on switching also miss our mark. Eight are a mean of 0.7 eV (130%) from measured ones, which is worse than guessing no change. SrRuO₃'s screening length on BaTiO₃ is 2.1 and 3.4 times two measured ones. An electrode twice as thick moved two stacks' changes by 0.05 eV (14 and 10%). Faces of nearly the same energy can have very different barriers, and the search can miss a lower one. Between HfO₂, Hf₀.₅Zr₀.₅O₂ and ZrO₂ on one electrode, beyond the usual shift between those films, 30% of the barriers differed by over 0.25 eV (14% of their mean), and the worst by 2.5 eV, which can reverse the change on switching. So such a difference may come from the face that was found, and not from the film or electrode."], "members": [{"member": "AlN", "note": "Its cell has 25 Å², with an electrode strained by up to 3%.", "r²SCAN+rVV10": 0.99}, {"member": "Al₀.₆₇Sc₀.₃₃N", "note": "Its cell has 28 Å², with an electrode strained by up to 3%.", "r²SCAN+rVV10": 0.98}, {"member": "GaN", "note": "Its cell has 26 Å², with an electrode strained by up to 0%.", "r²SCAN+rVV10": 1.0}, {"member": "Ga₀.₆₇Sc₀.₃₃N", "note": "Its cell has 28 Å², with an electrode strained by up to 4%.", "r²SCAN+rVV10": 0.99}, {"member": "ZnO", "note": "Its cell has 27 Å², with an electrode strained by up to 1%. It has doubts on spin and carriers that may spill into the film in r²SCAN+rVV10.", "r²SCAN+rVV10": 1.0}, {"member": "Zn₀.₆₇Mg₀.₃₃O", "note": "Its cell has 27 Å², with an electrode strained by up to 2%. It has doubts on spin.", "r²SCAN+rVV10": 1.0}]}, {"quantity": "the top electrode's electron barrier with the polarisation pointing away from it, less that with it pointing towards it, in eV", "methods_and_checks": ["Each is a shorted, periodic stack at 0 K, relaxed in r²SCAN+rVV10 in VASP from one domain, with interfaces that the learned potential PET-MAD proposed. The other methods are single points on that structure. The electrodes are strained onto the film, by amounts and in cells that can differ between members. An alloy is one ordered arrangement. A stack with an electrode of pure Fe, Co or Ni has collinear spin, and any other has no spin, even if it's magnetic. A barrier is the distance from the Fermi level to the film's band edge, extrapolated to its outermost cations along the straight line of the electrostatic potential at its middle's atoms, whose slope is the field. In a polar (001) fluorite that line is fitted with a tail from each face, which falls to 31% a plane, so its field is the one that the middle would have without the faces' distortions. A cubic electrode on a perovskite starts from one registry in both polarities, and otherwise each polarity has its own lowest interfaces. A change in their bonding can outweigh the imperfect screening, and reverse the sign. The barriers' changes on switching also miss our mark. Eight are a mean of 0.7 eV (130%) from measured ones, which is worse than guessing no change. SrRuO₃'s screening length on BaTiO₃ is 2.1 and 3.4 times two measured ones. An electrode twice as thick moved two stacks' changes by 0.05 eV (14 and 10%). Faces of nearly the same energy can have very different barriers, and the search can miss a lower one. Between HfO₂, Hf₀.₅Zr₀.₅O₂ and ZrO₂ on one electrode, beyond the usual shift between those films, 30% of the barriers differed by over 0.25 eV (14% of their mean), and the worst by 2.5 eV, which can reverse the change on switching. So such a difference may come from the face that was found, and not from the film or electrode."], "members": [{"member": "AlN", "note": "Its cell has 25 Å², with an electrode strained by up to 3%.", "r²SCAN+rVV10": 0.37, "PBEsol": 0.36, "LDA": 0.38, "RPBE": 0.36, "TASK": 0.43}, {"member": "Al₀.₆₇Sc₀.₃₃N", "note": "Its cell has 28 Å², with an electrode strained by up to 3%.", "r²SCAN+rVV10": 0.27, "PBEsol": 0.24, "LDA": 0.25, "RPBE": 0.25, "TASK": 0.32}, {"member": "GaN", "note": "Its cell has 26 Å², with an electrode strained by up to 0%.", "r²SCAN+rVV10": 0.22, "PBEsol": 0.21, "LDA": 0.23, "RPBE": 0.22}, {"member": "Ga₀.₆₇Sc₀.₃₃N", "note": "Its cell has 28 Å², with an electrode strained by up to 4%.", "r²SCAN+rVV10": 0.15, "PBEsol": 0.15, "LDA": 0.16, "RPBE": 0.16}, {"member": "ZnO", "note": "Its cell has 27 Å², with an electrode strained by up to 1%. It has doubts on spin and carriers that may spill into the film in r²SCAN+rVV10.", "r²SCAN+rVV10": -0.12, "PBEsol": -0.15, "LDA": -0.16, "RPBE": -0.14}, {"member": "Zn₀.₆₇Mg₀.₃₃O", "note": "Its cell has 27 Å², with an electrode strained by up to 2%. It has doubts on spin.", "r²SCAN+rVV10": -0.15, "PBEsol": -0.2, "LDA": -0.19, "RPBE": -0.18}], "agreement": {"margin": 0.05, "all methods": {"on_each_member's_sign": {"agree": 6, "disagree": 0}, "on_each_pair's_order": {"agree": 13, "disagree": 0, "too_close_to_tell": 2}}, "PBEsol against r²SCAN+rVV10": {"on_each_member's_sign": {"agree": 6, "disagree": 0}, "on_each_pair's_order": {"agree": 13, "disagree": 0, "too_close_to_tell": 2}, "mean_difference": -0.0217, "mean_absolute_difference_as_percent_of_the_mean_size": 10.2, "mean_absolute_difference_in_changes_between_members_as_percent_of_their_mean_size": 8.6}, "LDA against r²SCAN+rVV10": {"on_each_member's_sign": {"agree": 6, "disagree": 0}, "on_each_pair's_order": {"agree": 13, "disagree": 0, "too_close_to_tell": 2}, "mean_difference": -0.0117, "mean_absolute_difference_as_percent_of_the_mean_size": 10.2, "mean_absolute_difference_in_changes_between_members_as_percent_of_their_mean_size": 11.2}, "RPBE against r²SCAN+rVV10": {"on_each_member's_sign": {"agree": 6, "disagree": 0}, "on_each_pair's_order": {"agree": 13, "disagree": 0, "too_close_to_tell": 2}, "mean_difference": -0.0117, "mean_absolute_difference_as_percent_of_the_mean_size": 7.0, "mean_absolute_difference_in_changes_between_members_as_percent_of_their_mean_size": 7.0}, "TASK against r²SCAN+rVV10": {"on_each_member's_sign": {"agree": 2, "disagree": 0}, "on_each_pair's_order": {"agree": 1, "disagree": 0}, "mean_difference": 0.055, "mean_absolute_difference_as_percent_of_the_mean_size": 17.2, "mean_absolute_difference_in_changes_between_members_as_percent_of_their_mean_size": 10.0}}}, {"quantity": "the top electrode's effective screening length, in Å", "methods_and_checks": ["Each is a shorted, periodic stack at 0 K, relaxed in r²SCAN+rVV10 in VASP from one domain, with interfaces that the learned potential PET-MAD proposed. The other methods are single points on that structure. The electrodes are strained onto the film, by amounts and in cells that can differ between members. An alloy is one ordered arrangement. A stack with an electrode of pure Fe, Co or Ni has collinear spin, and any other has no spin, even if it's magnetic. A barrier is the distance from the Fermi level to the film's band edge, extrapolated to its outermost cations along the straight line of the electrostatic potential at its middle's atoms, whose slope is the field. In a polar (001) fluorite that line is fitted with a tail from each face, which falls to 31% a plane, so its field is the one that the middle would have without the faces' distortions. The effective screening length is ε₀ times the barrier's change on switching, over the displacement field's. A cubic electrode on a perovskite starts from one registry in both polarities, and otherwise each polarity has its own lowest interfaces. A change in their bonding can outweigh the imperfect screening, and reverse the sign. The barriers' changes on switching also miss our mark. Eight are a mean of 0.7 eV (130%) from measured ones, which is worse than guessing no change. SrRuO₃'s screening length on BaTiO₃ is 2.1 and 3.4 times two measured ones. An electrode twice as thick moved two stacks' changes by 0.05 eV (14 and 10%). Faces of nearly the same energy can have very different barriers, and the search can miss a lower one. Between HfO₂, Hf₀.₅Zr₀.₅O₂ and ZrO₂ on one electrode, beyond the usual shift between those films, 30% of the barriers differed by over 0.25 eV (14% of their mean), and the worst by 2.5 eV, which can reverse the change on switching. So such a difference may come from the face that was found, and not from the film or electrode."], "members": [{"member": "AlN", "note": "Its cell has 25 Å², with an electrode strained by up to 3%.", "r²SCAN+rVV10": 0.012}, {"member": "Al₀.₆₇Sc₀.₃₃N", "note": "Its cell has 28 Å², with an electrode strained by up to 3%.", "r²SCAN+rVV10": 0.012}, {"member": "GaN", "note": "Its cell has 26 Å², with an electrode strained by up to 0%.", "r²SCAN+rVV10": 0.007}, {"member": "Ga₀.₆₇Sc₀.₃₃N", "note": "Its cell has 28 Å², with an electrode strained by up to 4%.", "r²SCAN+rVV10": 0.006}, {"member": "ZnO", "note": "Its cell has 27 Å², with an electrode strained by up to 1%. It has doubts on spin and carriers that may spill into the film in r²SCAN+rVV10.", "r²SCAN+rVV10": -0.006}, {"member": "Zn₀.₆₇Mg₀.₃₃O", "note": "Its cell has 27 Å², with an electrode strained by up to 2%. It has doubts on spin.", "r²SCAN+rVV10": -0.008}]}, {"quantity": "the field along the polarisation, in MV/cm", "methods_and_checks": ["Each is a shorted, periodic stack at 0 K, relaxed in r²SCAN+rVV10 in VASP from one domain, with interfaces that the learned potential PET-MAD proposed. The other methods are single points on that structure. The electrodes are strained onto the film, by amounts and in cells that can differ between members. An alloy is one ordered arrangement. A stack with an electrode of pure Fe, Co or Ni has collinear spin, and any other has no spin, even if it's magnetic. A barrier is the distance from the Fermi level to the film's band edge, extrapolated to its outermost cations along the straight line of the electrostatic potential at its middle's atoms, whose slope is the field. In a polar (001) fluorite that line is fitted with a tail from each face, which falls to 31% a plane, so its field is the one that the middle would have without the faces' distortions. A cubic electrode on a perovskite starts from one registry in both polarities, and otherwise each polarity has its own lowest interfaces. A change in their bonding can outweigh the imperfect screening, and reverse the sign. The barriers' changes on switching also miss our mark. Eight are a mean of 0.7 eV (130%) from measured ones, which is worse than guessing no change. SrRuO₃'s screening length on BaTiO₃ is 2.1 and 3.4 times two measured ones. An electrode twice as thick moved two stacks' changes by 0.05 eV (14 and 10%). Faces of nearly the same energy can have very different barriers, and the search can miss a lower one. Between HfO₂, Hf₀.₅Zr₀.₅O₂ and ZrO₂ on one electrode, beyond the usual shift between those films, 30% of the barriers differed by over 0.25 eV (14% of their mean), and the worst by 2.5 eV, which can reverse the change on switching. So such a difference may come from the face that was found, and not from the film or electrode."], "members": [{"member": "AlN", "note": "Its cell has 25 Å², with an electrode strained by up to 3%.", "r²SCAN+rVV10": -2.13, "PBEsol": -2.05, "LDA": -2.15, "RPBE": -2.09, "TASK": -2.47}, {"member": "Al₀.₆₇Sc₀.₃₃N", "note": "Its cell has 28 Å², with an electrode strained by up to 3%.", "r²SCAN+rVV10": -1.55, "PBEsol": -1.37, "LDA": -1.43, "RPBE": -1.44, "TASK": -1.82}, {"member": "GaN", "note": "Its cell has 26 Å², with an electrode strained by up to 0%.", "r²SCAN+rVV10": -1.19, "PBEsol": -1.18, "LDA": -1.24, "RPBE": -1.21}, {"member": "Ga₀.₆₇Sc₀.₃₃N", "note": "Its cell has 28 Å², with an electrode strained by up to 4%.", "r²SCAN+rVV10": -0.85, "PBEsol": -0.8, "LDA": -0.87, "RPBE": -0.85}, {"member": "ZnO", "note": "Its cell has 27 Å², with an electrode strained by up to 1%. It has doubts on spin and carriers that may spill into the film in r²SCAN+rVV10.", "r²SCAN+rVV10": 0.68, "PBEsol": 0.85, "LDA": 0.87, "RPBE": 0.75}, {"member": "Zn₀.₆₇Mg₀.₃₃O", "note": "Its cell has 27 Å², with an electrode strained by up to 2%. It has doubts on spin.", "r²SCAN+rVV10": 0.85, "PBEsol": 1.11, "LDA": 1.07, "RPBE": 0.97}], "agreement": {"margin": 0.3, "all methods": {"on_each_member's_sign": {"agree": 6, "disagree": 0}, "on_each_pair's_order": {"agree": 13, "disagree": 0, "too_close_to_tell": 2}}, "PBEsol against r²SCAN+rVV10": {"on_each_member's_sign": {"agree": 6, "disagree": 0}, "on_each_pair's_order": {"agree": 13, "disagree": 0, "too_close_to_tell": 2}, "mean_difference": 0.125, "mean_absolute_difference_as_percent_of_the_mean_size": 10.3, "mean_absolute_difference_in_changes_between_members_as_percent_of_their_mean_size": 7.9}, "LDA against r²SCAN+rVV10": {"on_each_member's_sign": {"agree": 6, "disagree": 0}, "on_each_pair's_order": {"agree": 13, "disagree": 0, "too_close_to_tell": 2}, "mean_difference": 0.0733, "mean_absolute_difference_as_percent_of_the_mean_size": 8.6, "mean_absolute_difference_in_changes_between_members_as_percent_of_their_mean_size": 9.7}, "RPBE against r²SCAN+rVV10": {"on_each_member's_sign": {"agree": 6, "disagree": 0}, "on_each_pair's_order": {"agree": 13, "disagree": 0, "too_close_to_tell": 2}, "mean_difference": 0.0533, "mean_absolute_difference_as_percent_of_the_mean_size": 5.0, "mean_absolute_difference_in_changes_between_members_as_percent_of_their_mean_size": 4.8}, "TASK against r²SCAN+rVV10": {"on_each_member's_sign": {"agree": 2, "disagree": 0}, "on_each_pair's_order": {"agree": 1, "disagree": 0}, "mean_difference": -0.305, "mean_absolute_difference_as_percent_of_the_mean_size": 16.6, "mean_absolute_difference_in_changes_between_members_as_percent_of_their_mean_size": 12.1}}}]}